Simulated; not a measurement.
{"formula": "CsIOF4", "space_group": "Pnma", "property": "Seebeck coefficient against doping and temperature", "of": {"carriers": "holes"}, "method": {"name": "Boltzmann equation at a constant relaxation time, on HSE06's bands with spin–orbit coupling, as our own script fitted them to its levels and r²SCAN's", "program": "The DFT code and BoltzTraP2 26.3.1", "known_error": "In our only tests with gaps over 1 eV in r²SCAN, on three oxides and TiCoSb, whose gaps reach 2.2 eV, it fell short of all 14 measured coefficients, typically by a third."}, "notes": ["BoltzTraP2 interpolated the bands from 98 k-points that symmetry leaves distinct, and misses further points near the edges by about 2 meV.", "Each mass is that of one parabolic band with as many holes and the same conductivity or Seebeck coefficient.", "The values without an axis are for grains of all orientations side by side.", "While one sign of carrier conducts, the coefficient depends on how the relaxation time changes with energy, and not on its length. The second set of values has scattering in proportion to the density of states, which in doped crystals missed measurements by more, nearly always falling short, and sometimes had the wrong sign.", "Doping only moves the Fermi level in the static crystal's bands, which is crude at 10²¹ per cm³. Phonon drag and polarons are left out, and whether the crystal can be so doped or so heated isn't calculated.", "The remaining notes are on the crystal's structure and ground state.", "The gap of a halide in r²SCAN is typically 25 to 35% too narrow, by our tests.", "With spin–orbit coupling a gap in r²SCAN is usually too narrow, so it needn't be nearer the real one than the gap without."], "caution": "Some of these results are doubtful; see the notes after them.", "values": {"net_doping_per_cm3": [1e+18, 1e+19, 1e+20, 1e+21], "seebeck_coefficient_microvolt_per_K": {"300 K": [785, 587, 388, 184], "600 K": [806, 608, 409, 205], "900 K": [825, 627, 428, 226]}, "seebeck_coefficient_with_scattering_by_density_of_states_microvolt_per_K": {"300 K": [794, 595, 397, 191], "600 K": [800, 602, 403, 196], "900 K": [813, 615, 416, 212]}, "seebeck_coefficient_by_axis_microvolt_per_K": {"a": {"300 K": [805, 606, 408, 206], "600 K": [826, 627, 428, 224], "900 K": [840, 642, 443, 241]}, "b": {"300 K": [779, 580, 381, 175], "600 K": [795, 597, 398, 193], "900 K": [814, 616, 417, 215]}, "c": {"300 K": [780, 582, 383, 183], "600 K": [821, 622, 423, 222], "900 K": [845, 647, 448, 248]}}, "conductivity_over_relaxation_time_1e18_per_ohm_m_s": {"300 K": [0.0036, 0.036, 0.36, 3.7], "600 K": [0.0031, 0.031, 0.31, 3.0], "900 K": [0.0023, 0.023, 0.22, 2.1]}, "conductivity_over_relaxation_time_by_axis_1e18_per_ohm_m_s": {"a": {"300 K": [0.0028, 0.028, 0.28, 3.0], "600 K": [0.0028, 0.028, 0.28, 2.8], "900 K": [0.0022, 0.022, 0.22, 2.2]}, "b": {"300 K": [0.0072, 0.072, 0.73, 7.4], "600 K": [0.0058, 0.058, 0.58, 5.4], "900 K": [0.004, 0.04, 0.4, 3.7]}, "c": {"300 K": [0.00073, 0.0073, 0.073, 0.73], "600 K": [0.00065, 0.0065, 0.065, 0.63], "900 K": [0.00052, 0.0052, 0.052, 0.5]}}, "fermi_level_below_the_valence_band_top_eV": {"300 K": [-0.18, -0.12, -0.06, 0.01], "600 K": [-0.4, -0.28, -0.16, -0.03], "900 K": [-0.64, -0.46, -0.28, -0.1]}, "conductivity_mass_in_electron_masses": {"300 K": [7.9, 7.9, 7.8, 7.6], "600 K": [9.1, 9.1, 9.2, 9.5], "900 K": [12, 12, 13, 13]}, "seebeck_mass_in_electron_masses": {"300 K": [9.6, 9.6, 9.5, 8.4], "600 K": [5.6, 5.6, 5.6, 5.0], "900 K": [4.3, 4.3, 4.3, 4.0]}, "highest_power_factor_over_relaxation_time_1e10_W_per_m_K2_s": {"300 K": 13, "600 K": 12, "900 K": 11}, "doping_at_that_power_factor_per_cm3": {"300 K": 1e+21, "600 K": 1e+21, "900 K": 1e+21}, "seebeck_coefficient_at_that_power_factor_microvolt_per_K": {"300 K": 184, "600 K": 205, "900 K": 226}, "gap_of_these_bands_eV": 6.49}, "structure": {"cell": {"a": 6.166, "b": 6.057, "c": 15.399}, "sites": [["Cs", "4c", 0.2147, 0.25, 0.102], ["I", "4c", 0.2278, 0.25, 0.8378], ["O", "4c", 0.4877, 0.25, 0.6012], ["F", "8d", 0.098, 0.0162, 0.7613], ["F", "8d", 0.1529, 0.5207, 0.4159]], "relaxed_in": "r²SCAN", "starting_structure": "a measured one from the Crystallography Open Database"}, "ground_state": {"method": "r²SCAN", "program": "dft", "energy_above_hull_meV_per_atom": 0, "magnetic_order": "none"}, "notes_on_the_results": {"notes": ["The holes are so heavy that they may hop rather than move in bands, which the calculation assumes.", "The bands are r²SCAN's, corrected by a fit to HSE06's own levels at 47 k-points. Near the edges the fit misses a point that is left out of it by about 19 meV, on average.", "The bands have a gap of 6.49 eV, against a gap of 5.49 eV in r²SCAN with spin–orbit coupling.", "Within 0.3 eV of their top, the valence bands have maxima at the zone-boundary point k = (0, 0.5, 0.5) (one valley, shared by 2 bands), at the zone-boundary point k = (0.5, 0.5, 0.5) (one valley, shared by 2 bands, 0.07 eV lower), at the zone-boundary point k = (0, 0, 0.5) (one valley, 0.10 eV lower), at Γ (one valley, 0.16 eV lower) and further off at other points. Here k is in the reciprocal axes of the conventional cell. Near the valence band's top the fit misses one of HSE06's own levels by 58 meV, so a valley there may be only the fit's, and the holes' masses and coefficients may be well off. Valleys with a barrier of under 15 meV between them count as one.", "The highest power factor is sought among the dopings of 10¹⁷ to 10²¹ per cm³ that give the coefficient the carriers' own sign, and leave the Fermi level within 0.5 eV of the gap. At 300, 600 and 900 K it is still rising at one of those limits."]}, "run_times": {"this_property": ["r²SCAN+SOC single point with band energies, 5 runs (28 atoms, 18 k-points): from 26 s (bands at 5 k-points) to 72 s (bands at 48 k-points) on 16 vCPUs (Intel Xeon), summing to 4.3 min.", "Gaussian-process model of a hybrid's correction to the bands, 4 runs: 1 to 2 s each on 4 vCPUs (AMD EPYC), summing to 6 s.", "HSE06+SOC single point with band energies, 7 runs (28 atoms, 8 k-points, bands at 6 k-points, light settings): 81 s to 4.6 min each on 32 vCPUs (Intel Xeon), summing to 15 min.", "BoltzTraP2, band interpolation and Boltzmann transport (28 atoms, 20 bands, 98 irreducible k-points): 3 s on 4 vCPUs (AMD EPYC).", "BoltzTraP2, band interpolation and search for valleys (28 atoms, 20 bands, 98 irreducible k-points): 2 s on 4 vCPUs (AMD EPYC).", "Together these used 9.2 vCPU-hours."]}}